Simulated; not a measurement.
{"formula": "Cu11Mg4O15", "space_group": "Pmm2", "property": "relaxed structure and formation energy", "method": {"name": "r²SCAN+U (U = 3 eV on Cu)", "program": "dft", "known_error": "On oxides, oxysalts and halides of mono- and divalent Cu in our tests, each left out of the fit of its elements' energies, it missed measured formation enthalpies by 0.02 eV per atom on average. Its competing phases and elements may have used any of our builds. Put on one zero, their energies agreed within 0.13 meV per atom in nine of ten, but about one magnetic run in fifty ended in another state."}, "notes": ["A learned potential took the relaxation's first steps, and DFT finished it. No distortion of lower symmetry was looked for, except any that an order of spins or orbitals brings, so the crystal may be unstable against one.", "The hull is built from a list of measured and predicted phases of these elements, in the same method. Most of those were relaxed by a learned potential and then loosely by DFT, which in a few left the potential's cell as it was.", "The energies of the metals with a U, and of O₂, F₂ and Cl₂, each have a shift that is fitted to measured formation enthalpies.", "A label such as Cu1 counts that element's sites, in the structure's order.", "The formation energy is relative to Cu's fitted energy, hcp Mg and O₂'s fitted energy.", "Our list of phases has no other structure of this formula, so none was compared.", "The relaxed crystal is itself among the listed phases, one from the Materials Project.", "Its gap is called direct or indirect in the zone of the magnetic cell, which is twice as large as the crystal's primitive cell and folds its bands.", "In our tests on ten oxides and oxychlorides of divalent Cu, the gap in r²SCAN with a U missed measured ones by 0.4 eV on average, and was from 1.0 too narrow to 0.4 too wide.", "r²SCAN+U can choose the wrong magnetic order, or give one to a crystal that really has none."], "caution": "Some of these results are doubtful; see the notes after them.", "values": {"formation_energy_eV_per_atom": -1.375, "energy_above_hull_meV_per_atom": 34, "band_gap_eV": 1.16, "gap_is_direct": false, "least_direct_gap_eV": 1.31, "density_g_per_cm3": 5.78, "volume_Å3_per_atom": 9.93, "magnetic_order": "antiferromagnetic", "kind_of_order_is_decided_in_this_method": true, "net_moment_μB_per_formula_unit": 0.0, "dimensions_of_bonding": 3, "is_polar": true, "nearest_neighbours_Å": {"Cu–O": 1.92, "Mg–O": 2.01}, "neighbours": {"Cu1 and Cu2": "6 O at 2.01 to 2.22 Å [CuO₆ octahedron, uneven bonds, angles 82 to 96°]", "Cu3": "6 O (4 at 1.93 to 2.00 and 2 at 2.54 to 2.75 Å) [CuO₆ octahedron, uneven bonds, angles 82 to 98°]", "Cu4, Cu9 and Cu12": "5 O (4 at 1.93 to 2.00 and 1 at 2.53 to 2.54 Å) [1 more O at 2.83 to 2.85 Å]", "Cu5, Cu6, Cu7, Cu8, Cu10 and Cu11": "6 O (4 at 1.92 to 2.00 and 2 at 2.53 to 2.83 Å) and 2 Cu at 2.80 to 2.81 Å", "Mg1, Mg2, Mg3, Mg4, Mg5, Mg6, Mg7 and Mg8": "6 O at 2.01 to 2.18 Å [MgO₆ octahedron, angles 83 to 96°]", "O1, O2, O3, O4, O5, O7, O8 and O9": "4 Cu (2 at 1.92 to 1.93 and 2 at 2.53 to 2.54 Å) and 2 Mg at 2.01 Å", "O6 and O10": "6 Cu (4 at 1.94 to 2.01 and 2 at 2.55 Å)", "O11, O12, O18, O19 and O20": "4 Cu (3 at 1.95 to 2.00 and 1 at 2.80 to 2.83 Å) and 2 Mg at 2.12 to 2.18 Å", "O13": "5 Cu (4 at 1.95 to 2.19 and 1 at 2.75 Å) and 1 Mg at 2.16 Å", "O14": "4 Cu (1 at 1.94, 2 at 2.00 and 1 at 2.22 Å) and 1 Mg at 2.11 Å", "O15": "6 Cu (5 at 1.94 to 2.20 and 1 at 2.79 Å)", "O16 and O17": "3 Cu at 1.95 to 2.00 Å and 2 Mg at 2.12 to 2.18 Å"}, "shortest_distances_of_other_pairs_Å": {"Cu–Mg": 2.9, "Mg–Mg": 3.18}, "lowest_mixture_of_other_formulas": [{"formula": "CuO", "space_group": "C2/c", "share_of_atoms": 0.733, "formation_energy_eV_per_atom": -0.813, "structure_is_from": "the Materials Project"}, {"formula": "MgO", "space_group": "Fm-3m", "share_of_atoms": 0.267, "formation_energy_eV_per_atom": -3.047, "structure_is_from": "the Materials Project"}], "energy_above_that_mixture_meV_per_atom": 34}, "structure": {"cell": {"a": 3.981, "b": 9.377, "c": 15.952}, "sites": [["Cu", "1a", 0, 0, 0], ["Cu", "1a", 0, 0, 0.2008], ["Cu", "2g", 0, 0.3359, 0.4387], ["Cu", "2g", 0, 0.3375, 0.0383], ["Cu", "2g", 0, 0.3366, 0.2392], ["Cu", "2g", 0, 0.336, 0.6383], ["Cu", "2g", 0, 0.337, 0.8375], ["Cu", "2h", 0.5, 0.1637, 0.5086], ["Cu", "2h", 0.5, 0.1634, 0.708], ["Cu", "2h", 0.5, 0.1655, 0.1099], ["Cu", "2h", 0.5, 0.1649, 0.3101], ["Cu", "2h", 0.5, 0.1643, 0.9082], ["Mg", "1a", 0, 0, 0.4], ["Mg", "1a", 0, 0, 0.5993], ["Mg", "1a", 0, 0, 0.7989], ["Mg", "1d", 0.5, 0.5, 0.148], ["Mg", "1d", 0.5, 0.5, 0.348], ["Mg", "1d", 0.5, 0.5, 0.5474], ["Mg", "1d", 0.5, 0.5, 0.7467], ["Mg", "1d", 0.5, 0.5, 0.947], ["O", "1b", 0, 0.5, 0.1654], ["O", "1b", 0, 0.5, 0.3658], ["O", "1b", 0, 0.5, 0.5656], ["O", "1b", 0, 0.5, 0.7645], ["O", "1b", 0, 0.5, 0.9645], ["O", "1c", 0.5, 0, 0.1831], ["O", "1c", 0.5, 0, 0.3822], ["O", "1c", 0.5, 0, 0.5818], ["O", "1c", 0.5, 0, 0.7816], ["O", "1c", 0.5, 0, 0.9827], ["O", "2g", 0, 0.154, 0.4979], ["O", "2g", 0, 0.1537, 0.697], ["O", "2g", 0, 0.1582, 0.3014], ["O", "2g", 0, 0.1549, 0.8951], ["O", "2g", 0, 0.1584, 0.0989], ["O", "2h", 0.5, 0.346, 0.0497], ["O", "2h", 0.5, 0.3462, 0.8495], ["O", "2h", 0.5, 0.346, 0.2499], ["O", "2h", 0.5, 0.3461, 0.4501], ["O", "2h", 0.5, 0.346, 0.6496]], "relaxed_in": "r²SCAN+U (U = 3 eV on Cu)", "before_relaxation": {"source": "a calculated one from the Materials Project", "space_group": "Pmm2", "cell": {"a": 4.034, "b": 9.564, "c": 16.286}, "sites": [["Cu", "1a", 0, 0, 0], ["Cu", "1a", 0, 0, 0.1995], ["Cu", "2g", 0, 0.3364, 0.448], ["Cu", "2g", 0, 0.337, 0.047], ["Cu", "2g", 0, 0.3372, 0.248], ["Cu", "2g", 0, 0.3367, 0.6484], ["Cu", "2g", 0, 0.3367, 0.8466], ["Cu", "2h", 0.5, 0.1633, 0.5081], ["Cu", "2h", 0.5, 0.1633, 0.7084], ["Cu", "2h", 0.5, 0.1641, 0.1099], ["Cu", "2h", 0.5, 0.1643, 0.309], ["Cu", "2h", 0.5, 0.1636, 0.9092], ["Mg", "1a", 0, 0, 0.397], ["Mg", "1a", 0, 0, 0.5976], ["Mg", "1a", 0, 0, 0.7987], ["Mg", "1d", 0.5, 0.5, 0.1587], ["Mg", "1d", 0.5, 0.5, 0.3589], ["Mg", "1d", 0.5, 0.5, 0.559], ["Mg", "1d", 0.5, 0.5, 0.7591], ["Mg", "1d", 0.5, 0.5, 0.9588], ["O", "1b", 0, 0.5, 0.1806], ["O", "1b", 0, 0.5, 0.3813], ["O", "1b", 0, 0.5, 0.5815], ["O", "1b", 0, 0.5, 0.7797], ["O", "1b", 0, 0.5, 0.9797], ["O", "1c", 0.5, 0, 0.1746], ["O", "1c", 0.5, 0, 0.375], ["O", "1c", 0.5, 0, 0.575], ["O", "1c", 0.5, 0, 0.775], ["O", "1c", 0.5, 0, 0.9744], ["O", "2g", 0, 0.151, 0.496], ["O", "2g", 0, 0.1512, 0.6961], ["O", "2g", 0, 0.1537, 0.2974], ["O", "2g", 0, 0.1537, 0.8952], ["O", "2g", 0, 0.1546, 0.0962], ["O", "2h", 0.5, 0.3482, 0.0612], ["O", "2h", 0.5, 0.3482, 0.8609], ["O", "2h", 0.5, 0.349, 0.2605], ["O", "2h", 0.5, 0.3489, 0.4605], ["O", "2h", 0.5, 0.3486, 0.6606]]}}, "notes_on_the_results": {"notes": ["Through its 5 to 6 O, each Cu shares edges with 4 to 11 Cu and 1 to 5 Mg, and corners with 4 to 8 Cu (Cu–O–Cu 84 to 175°) and 0 to 2 Mg. Through its 6 O, each Mg shares edges with 8 to 11 Cu and 1 to 2 Mg, and corners with 2 to 6 Cu and 2 Mg (Mg–O–Mg 163 to 164°).", "Occupations of the d shells' natural orbitals, out of 1 for each spin, with U = 3 eV on Cu: Cu1, majority 1.00 × 3, 0.99 × 2 and minority 1.00 × 3, 0.99, 0.32; Cu2, majority 1.00 × 3, 0.99 × 2 and minority 1.00 × 3, 0.99, 0.32; Cu3, majority 1.00 × 3, 0.99, 0.98 and minority 1.00 × 3, 0.98, 0.39; Cu4, majority 1.00 × 3, 0.99, 0.98 and minority 1.00 × 3, 0.98, 0.40. Other sites are left out.", "The electrons with a U may settle in several states, and this is the lowest that a search found in this cell."]}, "run_times": {"relaxation_and_ground_state": ["The learned potential PET-MAD, first guess at the structure, which DFT may not use (60 atoms): 14 s on 4 vCPUs (AMD EPYC).", "r²SCAN+U single point, 64 runs: from 26 s (60 atoms, 16 k-points, spin-polarised) to 9.4 min (120 atoms, 18 k-points, spin-polarised, light settings) on 16 vCPUs, summing to 3.7 h.", "r²SCAN+U search for the lowest filling of the orbitals, 2 runs (spin-polarised, light settings): 1.8 min (120 atoms, 4 k-points) and 6.7 min (60 atoms, 6 k-points) on 16 vCPUs (Intel Xeon).", "r²SCAN+U relaxation, 2 runs (spin-polarised): 2.0 min (120 atoms, 8 k-points, 6 steps) and 3.9 min (60 atoms, 72 k-points, 7 steps) on 16 vCPUs (Intel Xeon).", "r²SCAN+U single point with band energies, 2 runs (120 atoms, 36 k-points, spin-polarised): 6.8 min (bands at 35 k-points) and 10 min (bands at 30 k-points) on 16 vCPUs.", "Together these used 67 vCPU-hours."]}}